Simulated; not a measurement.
{"formula": "Cu4SeS3", "space_group": "Pmn2_1", "property": "electric field gradients and quadrupole couplings", "method": {"name": "r²SCAN", "program": "dft", "known_error": "In our tests on 74 crystals, 83 quadrupole couplings of various elements lay typically 10% from the measured ones, and within 25% four times in five, though small ones can be far off."}, "notes": ["The gradients are for atoms at rest. Vzz is the tensor's principal value of largest size. A coupling is the size of eQVzz/h, for the isotope's tabulated quadrupole moment Q (Stone, IAEA, INDC(NDS)-0833, 2021). A site's number counts its element's sites in the structure's order."], "caution": "Some of these results are doubtful; see the notes after them.", "structure": {"cell": {"a": 7.252, "b": 6.307, "c": 6.265}, "sites": [["Cu", "2a", 0, 0.1645, 0], ["Cu", "2a", 0, 0.8147, 0.4804], ["Cu", "4b", 0.239, 0.6594, 0.9803], ["Se", "2a", 0, 0.163, 0.6236], ["S", "2a", 0, 0.8316, 0.1252], ["S", "4b", 0.2494, 0.3343, 0.1241]], "relaxed_in": "r²SCAN", "starting_structure": "a calculated one from the Alexandria database"}, "values": {"sites": {"Cu1": {"Vzz_1e21_V_per_m2": -0.99, "asymmetry": 0.01, "Vzz_axis": "towards a neighbouring Se", "isotope": "63Cu", "quadrupole_coupling_size_MHz": 5.26, "highest_NQR_line_MHz": 2.63}, "Cu2": {"Vzz_1e21_V_per_m2": 2.94, "asymmetry": 0.9, "Vzz_axis": "towards a neighbouring Se", "isotope": "63Cu", "quadrupole_coupling_size_MHz": 15.6, "highest_NQR_line_MHz": 8.82}, "Cu3": {"Vzz_1e21_V_per_m2": -2.84, "asymmetry": 0.82, "Vzz_axis": "towards a neighbouring S", "isotope": "63Cu", "quadrupole_coupling_size_MHz": 15.1, "highest_NQR_line_MHz": 8.37}, "Se": {"Vzz_1e21_V_per_m2": -9.4, "asymmetry": 0.09}, "S1": {"Vzz_1e21_V_per_m2": -2.99, "asymmetry": 0.68, "isotope": "33S", "quadrupole_coupling_size_MHz": 5.02, "highest_NQR_line_MHz": 2.69}, "S2": {"Vzz_1e21_V_per_m2": -2.37, "asymmetry": 0.47, "isotope": "33S", "quadrupole_coupling_size_MHz": 3.97, "highest_NQR_line_MHz": 2.06}}}, "ground_state": {"method": "r²SCAN", "program": "dft", "energy_above_hull_meV_per_atom": 33, "magnetic_order": "none"}, "notes_on_the_results": {"notes": ["At Cu1, a coarser mesh of k-points changes the gradient by 12%.", "By Löwdin's projections, Cu1's d orbitals hold 9.59 electrons, and dxy + dx²−y² − (dxz + dyz)/2 − dz² is −0.02, with z along the axis of Vzz; Cu2's d orbitals hold 9.58 electrons, and dxy + dx²−y² − (dxz + dyz)/2 − dz² is −0.01, with z along the axis of Vzz; Cu3's d orbitals hold 9.58 electrons, and dxy + dx²−y² − (dxz + dyz)/2 − dz² is 0.00, with z along the axis of Vzz. These counts move charge from anions to cations, so they compare only between sites with like neighbours, and to about 0.03 electron. A positive imbalance makes Vzz more positive, but uneven p orbitals, which aren't counted, often outweigh it.", "At Se, S1 and S2, a coarser mesh of k-points may change the gradient by up to a quarter, or by 0.04 × 10²¹ V/m² where it is small.", "Where the asymmetry is near 1, Vzz's sign and axis say little."]}, "run_times": {"this_property": ["r²SCAN single point with electric field gradients, 2 runs (16 atoms): 22 s (300 k-points) and 41 s (600 k-points) on 16 vCPUs (AMD EPYC).", "r²SCAN single point (16 atoms, 336 k-points): 37 s on 16 vCPUs (AMD EPYC).", "Together these used 27 vCPU-minutes."]}}